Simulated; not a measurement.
{"formula": "YOs2", "space_group": "P6_3/mmc", "property": "relaxed structure and ground state", "method": {"name": "optB86b-vdW", "program": "VASP 6.6.1", "in_general": "The crystal is relaxed with density functional theory in VASP, a plane-wave PAW code, using optB86b-vdW, a nonlocal van der Waals functional, with spin. DFT starts from a learned potential's guess (PET-MAD or PET-OMat) where that lies near the starting structure, and from the starting structure too where the guess goes far. A few collinear magnetic orders are tried wherever a moment survives, and the relaxation keeps the starting symmetry unless such an order lowers it. All this is at 0 K, for perfectly ordered crystals, without zero-point energy, spin–orbit coupling or a Hubbard U. VASP gives the energies, forces and stresses, and our own optimiser moves the atoms and the cell, with the stress corrected for the finite cutoff."}, "values": {"volume_Å3_per_atom": 17.83, "density_g_per_cm3": 14.57, "formation_energy_eV_per_atom": -0.32, "band_gap_eV": 0.0, "magnetic_order": "none"}, "structure": {"cell": {"a": 5.291, "c": 8.828}, "sites": [["Y", "4f", "1/3", "2/3", 0.0655], ["Os", "2a", 0, 0, 0], ["Os", "6h", 0.8285, 0.657, 0.25]], "relaxed_in": "optB86b-vdW", "starting_structure": "a calculated one from the Materials Project", "before_relaxation": {"space_group": "P6_3/mmc", "cell": {"a": 5.278, "c": 8.931}, "sites": [["Y", "4f", "1/3", "2/3", 0.0657], ["Os", "2a", 0, 0, 0], ["Os", "6h", 0.8288, 0.6576, 0.25]]}}, "notes_on_the_results": {"notes": ["Relaxed YOs₂: space group P6_3/mmc, 12 atoms in the primitive cell, 17.83 Å³ per atom, 14.57 g/cm³", "Neighbours: Y has 12 Os (9 at 3.11 and 3 at 3.16 Å) and 4 Y (1 at 3.26 and 3 at 3.27 Å). Os1 has 6 Os at 2.71 Å and 6 Y at 3.11 Å [icosahedron]. Os2 has 6 Os (2 at 2.57, 2 at 2.71 and 2 at 2.72 Å) and 6 Y (4 at 3.11 and 2 at 3.16 Å) [icosahedron].", "Formation energy: −0.320 eV per atom, from hcp Y (space group P6_3/mmc) and hcp Os (space group P6_3/mmc).", "Magnetism: no moments. No lower state came from starting with parallel or opposed spins.", "Band gap (optB86b-vdW): none, so it is a metal. The density of states at the Fermi level, averaged over about 0.1 eV, is 1.14 per eV per atom."]}, "run_times": {"this_calculation": ["VASP, optB86b-vdW single point, 10 runs (12 atoms): from 73 s (144 k-points, light settings) to 4.0 min (144 k-points, spin-polarised, light settings) on 16 vCPUs, summing to 22 min.", "The learned potential PET-OMat, finite-difference Hessian to precondition DFT's relaxation, 2 runs (12 atoms): 10 to 11 s each on 4 vCPUs (AMD EPYC).", "VASP, optB86b-vdW relaxation, 2 runs (12 atoms): 8.0 min (320 k-points, 5 steps) and 11 min (144 k-points, 6 steps) on 16 vCPUs.", "VASP, optB86b-vdW single point with band energies (12 atoms, 320 k-points, bands at 64 k-points): 4.0 min on 16 vCPUs (Intel Xeon).", "Together these used 12 vCPU-hours."]}}